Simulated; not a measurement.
{"formula": "Ca2In5Sn5", "space_group": "P-1", "property": "plasma frequency and Fermi velocity", "method": {"name": "r²SCAN", "program": "The DFT code and BoltzTraP2 26.3.1", "known_error": "In our tests on 28 metals, its plasma frequencies missed the measured ones by 13% in the median and were mostly too high, most of all in the magnets Fe and FeSn, at 1.7 and 2.6 times the measured."}, "notes": ["BoltzTraP2 interpolated the bands from 15030 irreducible k-points. The sums over the Fermi surface are at 300 K, without spin–orbit coupling. The plasma frequency is Drude's, unscreened. All electrons are taken to have one mean free path λ, which isn't calculated. Correlations that make electrons heavier are left out.", "The remaining notes are on the crystal's structure and ground state.", "The crystal's structure is within 0.1 Å of space group C2/m.", "r²SCAN puts grey tin, the reference for Sn, about 0.1 eV per atom too far below white tin, the metal (against the real difference in Mehl et al., arXiv:2010.07168). So a metal's formation energy can be about 0.1 eV too high for each Sn atom, as our fit to measured intermetallics also finds, with a wide scatter. That changes its energy above the hull only where elemental Sn is a competing phase."], "caution": "The crystal's structure or ground state is in some doubt; see the notes after the results.", "values": {"plasma_frequency_eV": 4.82, "rms_fermi_velocity_1e5_m_per_s": 7.53, "resistivity_times_mean_free_path_1e-16_ohm_m2": 17.3, "lowest_plasma_frequency_eV": 4.06, "highest_plasma_frequency_eV": 5.2, "resistivity_times_mean_free_path_along_best_axis_1e-16_ohm_m2": 15.1, "resistivity_times_mean_free_path_along_worst_axis_1e-16_ohm_m2": 23.1}, "structure": {"cell": {"a": 4.465, "b": 6.962, "c": 11.749, "alpha": 73.63, "beta": 79.12, "gamma": 71.56}, "sites": [["Ca", "2i", 0.0616, 0.621, 0.2559], ["In", "1a", 0, 0, 0], ["In", "2i", 0.1635, 0.172, 0.4998], ["In", "2i", 0.2621, 0.7744, 0.7019], ["Sn", "1h", 0.5, 0.5, 0.5], ["Sn", "2i", 0.3294, 0.3717, 0.9685], ["Sn", "2i", 0.3883, 1.0267, 0.1943]], "relaxed_in": "r²SCAN", "starting_structure": "a calculated one from the Alexandria database"}, "ground_state": {"method": "r²SCAN", "program": "dft", "energy_above_hull_meV_per_atom": 82, "magnetic_order": "none"}, "notes_on_the_results": {"notes": ["The plasma frequency is 5.20 eV at 5° from a, 5.11 at 13° from [1−1−1] and 4.06 at 19° from [01−1], with a root mean square of 4.82. On their own k-mesh, these sums have 0.43 states per eV and atom at the Fermi level.", "The resistivity times λ is 15.1 × 10⁻¹⁶ Ω m² at 3° from a, 15.6 at 11° from [1−1−1] and 23.1 at 20° from [01−1], with a harmonic mean of 17.3.", "The remaining notes are on the crystal's structure and ground state.", "The crystal's relaxation moved far from the starting structure."]}, "run_times": {"this_property": ["r²SCAN single point with band energies, 22 runs (12 atoms, 162 k-points): from 15 s (bands at 127 k-points) to 2.8 min (bands at 1,879 k-points) on 16 vCPUs, summing to 32 min.", "BoltzTraP2, band interpolation and Boltzmann transport, 4 runs (12 atoms, 8 bands): from 4 s (127 irreducible k-points) to 46 s (2,737 irreducible k-points) on 4 vCPUs (AMD EPYC), summing to 68 s.", "BoltzTraP2, band interpolation and Boltzmann transport, 2 runs (12 atoms, 8 bands): 2.2 min (7,438 irreducible k-points) and 12 min (15,030 irreducible k-points) on 32 vCPUs (Intel Xeon).", "Together these used 16 vCPU-hours."]}}